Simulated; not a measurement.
{"formula": "Cu2HgSiTe2S2", "space_group": "C2", "property": "point defect", "of": {"defect": "N on S's site"}, "method": {"name": "HSE06 supercell at one k-point, with the atoms held where r²SCAN left them after a search in PBEsol, and corrected for its size", "program": "VASP 6.6.1, with our DFT code for the band gap and the permittivities, our DFT code for the step to the valence-band top, and pydefect 0.10.1 for the correction", "known_error": "Only two deep acceptors' levels were checked, which were 0.06 and 0.13 eV deeper than measured. Any check of this hybrid's levels against measurement, here or in the notes, used r²SCAN's step from the supercell's highest filled level to the valence-band top. None was repeated with the hybrid's own step, which is used here. That step is calculated in our DFT code, and is taken to be the same in VASP."}, "notes": ["Only the nearest neighbours are listed, so longer bonds may be left out.", "The remaining notes are on the crystal's structure and ground state.", "r²SCAN puts Cu's and Ag's filled d levels too high, so such a compound's gap is typically 0.6 to 1.1 eV too narrow, and can close."], "caution": "Some of these results are doubtful; see the notes after them.", "structure": {"cell": {"a": 12.314, "b": 5.816, "c": 5.8, "beta": 116.01}, "sites": [["Cu", "4c", 0.2499, 0, 0.3033], ["Hg", "2a", 0, 0.5007, 0], ["Si", "2b", 0, 0.0482, 0.5], ["Te", "4c", 0.1412, 0.7927, 0.861], ["S", "4c", 0.1261, 0.2376, 0.4032]], "relaxed_in": "r²SCAN", "starting_structure": "a calculated one from the Open Quantum Materials Database"}, "values": {"host_band_gap_eV": 1.01, "stable_charges": [0, -1], "transition_levels": [{"charges": "0/-1", "above_valence_band_eV": null, "below_conduction_band_eV": null}]}, "ground_state": {"method": "r²SCAN", "program": "our DFT code", "energy_above_hull_meV_per_atom": 76, "magnetic_order": "none"}, "notes_on_the_results": {"notes": ["Charges from +1 to −1 were calculated, in a supercell of 48 atoms whose images lie 10.8 Å apart. There, at one mean-value k-point, away from Γ, VASP relaxed ten defect structures with PBEsol, and then, with r²SCAN, the best at each charge that the defect held. A relaxation stops, often at its first step in the second functional, once it is predicted to gain under 4 meV more in the first or 8 meV in the second, and that gain is counted. One that runs out of steps may have up to 50 meV left. The size correction (after Kumagai and Oba) uses a static permittivity of 12.1 to 15.4 by axis, from our DFT code's perturbation theory with r²SCAN. That functional gives this crystal a direct gap of only 0.39 eV, so the permittivity is a rough one, from a coarse k-mesh that avoids the points of high symmetry.", "VASP then ran HSE06 on three of the defect's structures and on the perfect cell, with the atoms held. Those are the states that were stable in r²SCAN or might become so, and the hybrid hasn't tested any other charge. The valence-band top is the perfect cell's highest level, moved by HSE06's own step from its k-point to the true top, and the gap of 1.0 eV is HSE06's by our DFT code. These values leave out spin–orbit coupling, which narrows the ground state's gap by 0.04 eV. The step from the perfect cell's highest filled level to the valence-band top is 0.31 eV, by two HSE06 runs in our DFT code on r²SCAN's structures: the perfect supercell at its one k-point, and the crystal's own cell on a k-mesh. Having only one k-point shifts that level, usually downwards through the exact exchange, and counting the step from it cancels that error.", "A carrier that is widely spread in r²SCAN isn't shown to be localised in the hybrid. In so small a cell its exchange with itself and the size correction then make its level too deep, so that isn't settled. In our tests such acceptors came out 0.15 to 0.35 eV deeper than measured.", "As the Fermi level rises through the gap, the defect's charge goes from 0 to −1. (0/−1) isn't settled, and came out 0.15 eV above the valence-band top and 0.86 eV below the conduction-band bottom. No positive state was found to be stable in the gap (though the crossing (+1/0) lies only 0.28 eV inside the valence band).", "At a charge of −1, it has 1 Si at 1.68 Å, 2 Cu at 1.92 to 1.98 Å and 1 Hg at 2.32 Å, where S had 1 Si at 2.17 Å, 2 Cu at 2.30 Å and 1 Hg at 2.65 Å, and lies 0.3 Å off the site, and one Cu atom has moved 1.0 Å towards the defect's site. At a charge of 0, with one unpaired electron and 55% of the atoms' spin on two Cu and one N, it has 1 Si at 1.69 Å, 2 Cu at 1.89 to 1.96 Å and 1 Hg at 2.37 Å, where S had 1 Si at 2.17 Å, 2 Cu at 2.30 Å and 1 Hg at 2.65 Å, and lies 0.3 Å off the site, and one Cu atom has moved 1.0 Å towards the defect's site."]}, "run_times": {"this_property": ["Our DFT code, r²SCAN single point (8 atoms, 48 k-points): 9 s on 4 vCPUs (AMD EPYC).", "Our DFT code, HSE06 single point with band energies (8 atoms, 75 k-points, bands at 2 k-points): 3.2 min on 16 vCPUs (Intel Xeon).", "Our DFT code, r²SCAN single point with band energies (8 atoms, 5×5×5 k-mesh, bands at 4 k-points): 17 s on 4 vCPUs (AMD EPYC).", "Our DFT code, r²SCAN DFPT permittivity and Born charges with their ground state (8 atoms, 50 k-points): 2.5 min on 16 vCPUs (AMD EPYC).", "Our DFT code, r²SCAN DFPT Γ-point phonons with their ground state (8 atoms, 50 k-points): 13 min on 16 vCPUs (Intel Xeon).", "pydefect, finite-size charge corrections, 11 runs: 2 to 3 s each on 4 vCPUs (AMD EPYC), summing to 28 s.", "Our DFT code, HSE06 single point of the perfect supercell for the step to the valence-band top (48 atoms, 1 k-point): 20 s on 16 vCPUs (Intel Xeon).", "Our DFT code, HSE06 single point with band edges for the step to the valence-band top (8 atoms, 125 k-points): 17 s on 16 vCPUs (Intel Xeon).", "Its runs, timed or not, include those on the perfect crystal, and the semilocal search for the defect's structures."]}}